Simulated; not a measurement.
{"material": "LaYO₃/PbZr₀.₇₅Sn₀.₂₅O₃ on PbZr₀.₇₅Sn₀.₂₅O₃(001)", "family": "junctions of perovskite oxides", "design": {"substrate": "PbZr0.75Sn0.25O3", "face": "001", "first": "LaYO3", "second": "PbZr0.75Sn0.25O3"}, "junction": "LaYO₃/PbZr₀.₇₅Sn₀.₂₅O₃ on PbZr₀.₇₅Sn₀.₂₅O₃(001)", "structure": "perovskite", "substrate": "PbZr₀.₇₅Sn₀.₂₅O₃", "face": "(001)", "method": {"program": "dft", "version": "0.2.0 for most permittivities and relaxations of superlattices", "settings": "PAW at 520 eV. Each layer is relaxed in r²SCAN as a strained bulk crystal. Its band edges are those of a dielectric-dependent hybrid, which is PBE0 with its share of exact exchange set once to the inverse of the layer's electronic permittivity in r²SCAN. r²SCAN adds the shifts from a finer k-mesh and from spin–orbit coupling. The potentials at the atoms of an r²SCAN superlattice line up the two layers, whose middles are held while the interfaces relax, and the barriers are the mean of its two interfaces'."}, "check_against_measurements": {"summary": "The barrier for holes was compared with five measured junctions (Schafranek et al., 2011; Treske et al., 2015; Baniecki et al., 2017; Kim et al., 2019; Hoffmann et al., 2026), which are too few for a verdict. Two of the five are photoemission values that their authors think 0.3 and 0.4 eV too small, and two more junctions were left out since laboratories disagree. Its mean error was 0.58 eV in a value, more than the measured values' mean size of 0.34 eV, and 0.43 eV in a change between two junctions, which beats predicting no change (0.73 eV) only through one of the five. Two barriers calculated as 1.1 eV were measured as 0.16 and 0.30 eV, and one calculated as −0.54 eV as 0.15 eV. HSE06, which hadn't been chosen beforehand, did better on the same five, with 0.37 eV in a value and 0.16 eV in a change. The barrier for electrons did worse than predicting no change, with a mean error of 1.2 eV on six junctions, whose values were derived from valence offsets and gaps, or from tunnelling fits that their authors call underestimates (Kim et al., 2017 and 2019; Cho et al., 2021). Alloys and the gaps are unchecked.", "properties": {"barrier for holes": {"bar": "missed, with too few cases, an error in a change of 0.43 eV, against a bar of 0.35 and 0.73 for predicting no change, and an error in a value of 0.58 eV, against a bar of 0.17", "least_change_taken_as_resolved": "0.75 eV"}}, "failed": {"barrier for electrons": "an error in a change of 0.83 eV, against a bar of 0.13 and 0.27 for predicting no change"}}, "warnings": "An alloy is one small ordered cell, the interfaces are undoped, and the atoms don't vibrate. Whether a layer could be grown, or would relax its strain, separate or take another structure, is untested. Each bulk layer keeps a centre of inversion, so a ferroelectric is calculated unpolarised. The superlattice's free planes can polarise. In five junctions with a titanate, barring their moves in the plane changed the r²SCAN line-up by up to 0.05 eV. Relaxed in the DFT code's r²SCAN, eleven alloys' lattice constants lay from 0.1% below to 0.8% above the interpolated ones, so an alloy's strains can be out by that much. Two B cations in equal amounts are in rock-salt order, whose gap may be far from a random alloy's. The layers share an AO plane at one interface and a BO₂ plane at the other, and the barriers are the mean of the two. Those planes leave no charge even where the cations' valences differ, so any electron gas is left out.", "definitions": "The barrier for electrons is the second layer's conduction edge less the first's, and that for holes is the first's valence edge less the second's. Of the four methods, the last is the result, and the only one that the check against measurements speaks of. The substrate only sets the lattice in the plane. Strain is positive under tension, against a lattice that in an alloy is interpolated linearly between calculated ones.", "barriers_from_the_first_layer_into_the_second_eV": {"r²SCAN": {"electrons": -1.783, "holes": -0.102}, "HSE06": {"electrons": -2.078, "holes": -0.376}, "dielectric-dependent hybrid": {"electrons": -2.25, "holes": -0.669}, "that hybrid with spin–orbit coupling": {"electrons": -2.578, "holes": -0.654}}, "calculated_alignment": "straddling (type I)", "layers": [{"material": "LaYO₃", "is_an_ordered_model_of_an_alloy": false, "strains_along_the_cell_vectors_in_the_plane_percent": [-2.93, -2.93], "principal_strains_in_the_plane_percent": [-2.93, -2.93], "strain_along_the_growth_percent": 3.64, "mean_bonds_A": {"Y–O": 2.246}, "mean_B_O_B_angles_degrees": {"in the plane": 138.6, "across the plane": 140.5}, "electronic_permittivity_r2scan": 4.26, "share_of_exact_exchange": 0.235, "orbitals_of_the_edges_r2scan": {"valence": {"O 2p": 0.927, "Y 4p": 0.009, "La 5p": 0.026, "La 5d": 0.02, "La 4f": 0.008}, "conduction": {"O 2p": 0.021, "Y 4d": 0.375, "La 5d": 0.115, "La 4f": 0.488}}, "gap_eV": {"r²SCAN": 5.052, "HSE06": 6.244, "dielectric-dependent hybrid": 6.836, "that hybrid with spin–orbit coupling": 6.831}, "structure_before_relaxing_A": {"symbols": ["O", "O", "O", "O", "O", "O", "O", "O", "O", "O", "O", "O", "Y", "Y", "Y", "Y", "La", "La", "La", "La"], "cell": [[5.824, 0.0, 0.0], [0.0, 5.824, 0.0], [0.0, 0.0, 8.63895]], "positions": [[1.3104, 1.6016, -0.215955], [4.2224, 1.3104, 0.215955], [1.6016, 4.5136, -0.215955], [4.5136, 4.2224, 0.215955], [0.291225, 0.0, 2.159737], [2.620775, 2.912, 2.159737], [1.3104, 1.6016, 4.53543], [4.2224, 1.3104, 4.10352], [1.6016, 4.5136, 4.53543], [4.5136, 4.2224, 4.10352], [-0.291225, 0.0, 6.479212], [3.203225, 2.912, 6.479212], [0.0, 0.0, 0.0], [2.912, 2.912, 0.0], [0.0, 0.0, 4.319475], [2.912, 2.912, 4.319475], [2.912, 0.0, 2.159737], [0.0, 2.912, 2.159737], [2.912, 0.0, 6.479212], [0.0, 2.912, 6.479212]]}, "structure_after_relaxing_A": {"symbols": ["O", "O", "O", "O", "O", "O", "O", "O", "O", "O", "O", "O", "Y", "Y", "Y", "Y", "La", "La", "La", "La"], "cell": [[5.824, 0.0, 0.0], [0.0, 5.824, 0.0], [0.0, 0.0, 8.794944]], "positions": [[1.148791, 1.763498, 8.149126], [4.060791, 1.148502, 0.645818], [1.763209, 4.675498, 8.149126], [4.675209, 4.060502, 0.645818], [0.730783, 0.301197, 2.198736], [2.181217, 3.213197, 2.198736], [1.148791, 1.763498, 5.04329], [4.060791, 1.148502, 3.751654], [1.763209, 4.675498, 5.04329], [4.675209, 4.060502, 3.751654], [5.093217, -0.301197, 6.596208], [3.642783, 2.610803, 6.596208], [0.0, 0.0, 0.0], [2.912, 2.912, 0.0], [-0.0, 0.0, 4.397472], [2.912, 2.912, 4.397472], [3.024182, -0.267851, 2.198736], [-0.112182, 2.644149, 2.198736], [2.799818, 0.267851, 6.596208], [0.112182, 3.179851, 6.596208]]}}, {"material": "PbZr₀.₇₅Sn₀.₂₅O₃", "is_an_ordered_model_of_an_alloy": true, "strains_along_the_cell_vectors_in_the_plane_percent": [0.0, 0.0], "principal_strains_in_the_plane_percent": [0.0, 0.0], "strain_along_the_growth_percent": -0.07, "mean_bonds_A": {"Zr–O": 2.102, "Sn–O": 2.074}, "mean_B_O_B_angles_degrees": {"in the plane": 158.6, "across the plane": 158.7}, "electronic_permittivity_r2scan": 5.82, "share_of_exact_exchange": 0.172, "orbitals_of_the_edges_r2scan": {"valence": {"O 2p": 0.756, "Pb 6s": 0.234}, "conduction": {"O 2s": 0.207, "O 2p": 0.083, "Zr 5s": 0.013, "Zr 4d": 0.123, "Sn 5s": 0.063, "Pb 6p": 0.506}}, "gap_eV": {"r²SCAN": 3.167, "HSE06": 3.79, "dielectric-dependent hybrid": 3.916, "that hybrid with spin–orbit coupling": 3.6}, "structure_before_relaxing_A": {"symbols": ["O", "O", "O", "O", "O", "O", "O", "O", "O", "O", "O", "O", "Zr", "Zr", "Zr", "Sn", "Pb", "Pb", "Pb", "Pb"], "cell": [[5.824, 0.0, 0.0], [0.0, 5.824, 0.0], [0.0, 0.0, 8.236]], "positions": [[1.3104, 1.6016, -0.205909], [4.2224, 1.3104, 0.205909], [1.6016, 4.5136, -0.205909], [4.5136, 4.2224, 0.205909], [0.291187, 0.0, 2.059], [2.620813, 2.912, 2.059], [1.3104, 1.6016, 4.323909], [4.2224, 1.3104, 3.912091], [1.6016, 4.5136, 4.323909], [4.5136, 4.2224, 3.912091], [-0.291187, 0.0, 6.177], [3.203187, 2.912, 6.177], [0.0, 0.0, 0.0], [2.912, 2.912, 0.0], [0.0, 0.0, 4.118], [2.912, 2.912, 4.118], [2.912, 0.0, 2.059], [0.0, 2.912, 2.059], [2.912, 0.0, 6.177], [0.0, 2.912, 6.177]]}, "structure_after_relaxing_A": {"symbols": ["O", "O", "O", "O", "O", "O", "O", "O", "O", "O", "O", "O", "Zr", "Zr", "Zr", "Sn", "Pb", "Pb", "Pb", "Pb"], "cell": [[5.824, 0.0, 0.0], [0.0, 5.824, 0.0], [0.002692, -0.005853, 8.229837]], "positions": [[1.229408, 1.679616, 7.95072], [4.139786, 1.230312, 0.28419], [1.686906, 4.587835, 7.945647], [4.597283, 4.138531, 0.279117], [0.384905, 0.034073, 2.059483], [2.528073, 2.953161, 2.074018], [1.339553, 1.591384, 4.416077], [4.223723, 1.333445, 3.817416], [1.602968, 4.484702, 4.412421], [4.487139, 4.226763, 3.81376], [5.441786, -0.039926, 6.170354], [3.298619, 2.864986, 6.155819], [0.0, 0.0, -0.0], [2.912, 2.912, 0.0], [0.001346, -0.002927, 4.114919], [2.913346, 2.909073, 4.114919], [2.944706, -0.071056, 2.078609], [-0.039963, 2.846405, 2.071932], [2.881986, 0.065203, 6.151228], [0.042655, 2.971741, 6.157905]]}}], "superlattice": {"thicknesses_A": {"LaYO₃": 24.2, "PbZr₀.₇₅Sn₀.₂₅O₃": 26.7}, "atoms_held": [1, 3, 6, 8, 11, 14, 17, 20, 23, 26, 29, 31, 34, 36, 39, 42, 45, 48, 51, 53, 56, 59, 63, 66, 70, 73, 76, 79, 82, 85, 89, 92, 95, 98, 102, 105, 108, 111, 115, 118], "structure_before_relaxing_A": {"symbols": ["O", "O", "O", "O", "O", "O", "O", "O", "O", "O", "O", "O", "O", "O", "O", "O", "O", "O", "O", "O", "O", "O", "O", "O", "O", "O", "O", "O", "O", "O", "O", "O", "O", "Y", "Y", "Y", "Y", "Y", "Y", "Y", "Y", "Y", "Y", "Y", "La", "La", "La", "La", "La", "La", "La", "La", "La", "La", "La", "O", "O", "O", "O", "O", "O", "O", "O", "O", "O", "O", "O", "O", "O", "O", "O", "O", "O", "O", "O", "O", "O", "O", "O", "O", "O", "O", "O", "O", "O", "O", "O", "O", "O", "O", "O", "O", "O", "O", "Zr", "Zr", "Zr", "Zr", "Zr", "Zr", "Zr", "Zr", "Zr", "Zr", "Sn", "Sn", "Sn", "Pb", "Pb", "Pb", "Pb", "Pb", "Pb", "Pb", "Pb", "Pb", "Pb", "Pb", "Pb", "Pb"], "cell": [[5.824, 0.0, 0.0], [0.0, 5.824, 0.0], [0.008749, -0.019022, 50.933066]], "positions": [[1.15754, 1.744476, 50.287248], [1.148791, 1.763498, 8.149126], [1.148791, 1.763498, 16.94407], [4.060791, 1.148502, 9.440762], [4.060791, 1.148502, 18.235706], [1.771958, 4.656476, 50.287248], [1.763209, 4.675498, 8.149126], [1.763209, 4.675498, 16.94407], [4.675209, 4.060502, 9.440762], [4.675209, 4.060502, 18.235706], [0.730783, 0.301197, 2.198736], [0.730783, 0.301197, 10.99368], [0.730783, 0.301197, 19.788624], [2.181217, 3.213197, 2.198736], [2.181217, 3.213197, 10.99368], [2.181217, 3.213197, 19.788624], [1.148791, 1.763498, 5.04329], [1.148791, 1.763498, 13.838234], [1.148791, 1.763498, 22.633178], [4.060791, 1.148502, 3.751654], [4.060791, 1.148502, 12.546598], [4.060791, 1.148502, 21.341542], [1.763209, 4.675498, 5.04329], [1.763209, 4.675498, 13.838234], [1.763209, 4.675498, 22.633178], [4.675209, 4.060502, 3.751654], [4.675209, 4.060502, 12.546598], [4.675209, 4.060502, 21.341542], [5.093217, 5.522803, 6.596208], [5.093217, 5.522803, 15.391152], [3.642783, 2.610803, 6.596208], [3.642783, 2.610803, 15.391152], [3.642783, 2.610803, 24.186096], [0.0, 0.0, -0.0], [5.824, 0.0, 8.794944], [5.824, 0.0, 17.589888], [2.912, 2.912, 8.794944], [2.912, 2.912, 17.589888], [5.824, 0.0, 4.397472], [5.824, 0.0, 13.192416], [5.824, 0.0, 21.98736], [2.912, 2.912, 4.397472], [2.912, 2.912, 13.192416], [2.912, 2.912, 21.98736], [3.024182, 5.556149, 2.198736], [3.024182, 5.556149, 10.99368], [3.024182, 5.556149, 19.788624], [5.711818, 2.644149, 2.198736], [5.711818, 2.644149, 10.99368], [5.711818, 2.644149, 19.788624], [2.799818, 0.267851, 6.596208], [2.799818, 0.267851, 15.391152], [0.112182, 3.179851, 6.596208], [0.112182, 3.179851, 15.391152], [0.112182, 3.179851, 24.186096], [1.227389, 1.684006, 25.964438], [1.230081, 1.678153, 34.194275], [1.232773, 1.6723, 42.424112], [4.140459, 1.228849, 26.527745], [4.143151, 1.222996, 34.757582], [4.145843, 1.217143, 42.987419], [4.139786, 1.230312, 0.28419], [1.684887, 4.592225, 25.959365], [1.687579, 4.586372, 34.189202], [1.690271, 4.580519, 42.419039], [4.597956, 4.137068, 26.522672], [4.600648, 4.131215, 34.752509], [4.60334, 4.125362, 42.982346], [4.597283, 4.138531, 0.279117], [0.385578, 0.03261, 28.303038], [0.38827, 0.026757, 36.532875], [0.390962, 0.020904, 44.762712], [2.528746, 2.951698, 28.317573], [2.531438, 2.945845, 36.54741], [2.53413, 2.939992, 44.777247], [1.340226, 1.589921, 30.659632], [1.342918, 1.584068, 38.889469], [1.34561, 1.578215, 47.119306], [4.224396, 1.331982, 30.060971], [4.227088, 1.326129, 38.290808], [4.22978, 1.320276, 46.520645], [1.603641, 4.483239, 30.655976], [1.606333, 4.477386, 38.885813], [1.609025, 4.471533, 47.11565], [4.487812, 4.2253, 30.057315], [4.490504, 4.219447, 38.287152], [4.493196, 4.213594, 46.516989], [5.439767, 5.788464, 24.184072], [5.442459, 5.782611, 32.413909], [5.445151, 5.776758, 40.643746], [5.447843, 5.770905, 48.873583], [3.299292, 2.863523, 32.399374], [3.301984, 2.85767, 40.629211], [3.304676, 2.851817, 48.859048], [5.824673, -0.001463, 26.243555], [5.827365, -0.007316, 34.473392], [5.830057, -0.013169, 42.703229], [2.912673, 2.910537, 26.243555], [2.915365, 2.904684, 34.473392], [2.918057, 2.898831, 42.703229], [2.912, 2.912, -0.0], [5.826019, -0.00439, 30.358474], [5.828711, -0.010243, 38.588311], [5.831403, -0.016096, 46.818148], [2.914019, 2.90761, 30.358474], [2.916711, 2.901757, 38.588311], [2.919403, 2.895904, 46.818148], [2.945379, 5.751481, 28.322164], [2.948071, 5.745628, 36.552001], [2.950763, 5.739775, 44.781838], [5.78471, 2.844942, 28.315487], [5.787402, 2.839089, 36.545324], [5.790094, 2.833236, 44.775161], [2.879967, 0.069593, 24.164946], [2.882659, 0.06374, 32.394783], [2.885351, 0.057887, 40.62462], [2.888043, 0.052034, 48.854457], [0.043328, 2.970278, 32.40146], [0.04602, 2.964425, 40.631297], [0.048712, 2.958572, 48.861134]]}, "structure_after_relaxing_A": {"symbols": ["O", "O", "O", "O", "O", "O", "O", "O", "O", "O", "O", "O", "O", "O", "O", "O", "O", "O", "O", "O", "O", "O", "O", "O", "O", "O", "O", "O", "O", "O", "O", "O", "O", "Y", "Y", "Y", "Y", "Y", "Y", "Y", "Y", "Y", "Y", "Y", "La", "La", "La", "La", "La", "La", "La", "La", "La", "La", "La", "O", "O", "O", "O", "O", "O", "O", "O", "O", "O", "O", "O", "O", "O", "O", "O", "O", "O", "O", "O", "O", "O", "O", "O", "O", "O", "O", "O", "O", "O", "O", "O", "O", "O", "O", "O", "O", "O", "O", "Zr", "Zr", "Zr", "Zr", "Zr", "Zr", "Zr", "Zr", "Zr", "Zr", "Sn", "Sn", "Sn", "Pb", "Pb", "Pb", "Pb", "Pb", "Pb", "Pb", "Pb", "Pb", "Pb", "Pb", "Pb", "Pb"], "cell": [[5.824, 0.0, 0.0], [0.0, 5.824, 0.0], [0.008749, -0.019022, 50.933066]], "positions": [[1.09289, 1.934693, 50.808883], [1.148791, 1.763498, 8.149126], [1.156814, 1.750216, 16.923942], [4.060791, 1.148502, 9.440762], [4.057625, 1.149993, 18.230811], [1.987455, 4.779632, 50.806466], [1.763209, 4.675498, 8.149126], [1.755124, 4.669575, 16.942644], [4.675209, 4.060502, 9.440762], [4.654474, 4.07327, 18.26573], [0.681937, 0.259886, 2.260776], [0.730783, 0.301197, 10.99368], [0.714977, 0.293727, 19.784753], [2.261557, 3.147731, 2.173171], [2.181217, 3.213197, 10.99368], [2.160382, 3.205021, 19.783218], [1.155916, 1.761967, 5.043531], [1.148791, 1.763498, 13.838234], [0.889496, 1.957819, 22.421299], [4.071475, 1.162563, 3.735404], [4.060791, 1.148502, 12.546598], [4.030945, 1.161279, 21.297157], [1.763433, 4.67281, 5.029617], [1.763209, 4.675498, 13.838234], [1.703467, 4.655381, 22.584144], [4.671943, 4.062953, 3.75031], [4.675209, 4.060502, 12.546598], [4.587075, 4.096968, 21.399375], [5.083488, 5.515691, 6.608959], [5.093217, 5.522803, 15.391152], [3.648515, 2.6035, 6.596729], [3.642783, 2.610803, 15.391152], [3.493112, 2.95306, 24.221667], [0.041433, -0.048047, 0.092088], [5.824, 0.0, 8.794944], [5.817937, 0.003374, 17.59135], [2.912, 2.912, 8.794944], [2.9058, 2.9056, 17.591003], [5.80064, -0.001344, 4.421817], [5.824, 0.0, 13.192416], [5.81482, 0.024015, 21.942035], [2.934186, 2.909527, 4.413132], [2.912, 2.912, 13.192416], [2.842906, 2.8553, 21.968267], [2.990504, 5.568276, 2.184491], [3.024182, 5.556149, 10.99368], [3.015629, 5.534738, 19.771029], [5.72578, 2.636859, 2.18765], [5.711818, 2.644149, 10.99368], [5.68554, 2.657231, 19.844023], [2.790327, 0.264635, 6.597738], [2.799818, 0.267851, 15.391152], [0.118748, 3.176344, 6.597216], [0.112182, 3.179851, 15.391152], [0.064698, 3.197203, 24.145066], [1.195103, 1.736524, 25.874153], [1.230081, 1.678153, 34.194275], [1.214071, 1.693276, 42.426991], [4.154183, 1.255644, 26.591687], [4.143151, 1.222996, 34.757582], [4.134899, 1.213537, 42.958749], [4.082464, 1.310738, 0.632508], [1.616178, 4.53759, 25.848672], [1.687579, 4.586372, 34.189202], [1.689334, 4.590554, 42.434608], [4.592126, 4.162932, 26.544363], [4.600648, 4.131215, 34.752509], [4.601096, 4.131543, 42.963039], [4.54483, 4.105228, 0.673617], [0.399082, -0.146059, 28.296991], [0.38827, 0.026757, 36.532875], [0.354664, 0.164003, 44.757659], [2.552167, 3.041775, 28.317143], [2.531438, 2.945845, 36.54741], [2.54297, 2.813728, 44.774047], [1.379636, 1.571571, 30.637789], [1.342918, 1.584068, 38.889469], [1.386434, 1.555152, 47.099366], [4.237195, 1.345182, 30.089312], [4.227088, 1.326129, 38.290808], [4.296246, 1.401069, 46.492395], [1.600171, 4.481132, 30.676065], [1.606333, 4.477386, 38.885813], [1.573458, 4.438324, 47.052471], [4.477332, 4.257074, 30.055371], [4.490504, 4.219447, 38.287152], [4.405176, 4.304338, 46.574015], [5.34142, 5.625955, 24.227617], [5.460678, 5.706119, 32.40846], [5.445151, 5.776758, 40.643746], [5.479459, 6.052936, 48.844311], [3.311723, 2.920037, 32.400399], [3.301984, 2.85767, 40.629211], [3.225019, 3.012849, 48.916263], [5.804463, 0.084665, 26.22878], [5.827365, -0.007316, 34.473392], [5.826326, -0.026631, 42.694604], [2.944736, 2.901137, 26.225867], [2.915365, 2.904684, 34.473392], [2.927938, 2.924238, 42.705411], [2.870221, 2.907043, 0.098673], [5.838744, 0.058304, 30.356283], [5.828711, -0.010243, 38.588311], [5.82784, -0.077968, 46.814814], [2.919958, 2.913246, 30.3599], [2.916711, 2.901757, 38.588311], [2.92634, 2.886877, 46.826401], [2.966851, 5.705712, 28.374562], [2.948071, 5.745628, 36.552001], [2.969573, 5.893603, 44.790895], [5.797061, 3.076806, 28.322599], [5.787402, 2.839089, 36.545324], [5.853825, 2.705182, 44.76892], [2.845436, -0.014681, 24.15617], [2.877874, 0.025073, 32.396277], [2.885351, 0.057887, 40.62462], [2.914625, -0.223324, 48.813462], [0.027602, 3.060182, 32.413172], [0.04602, 2.964425, 40.631297], [0.052127, 2.624863, 48.824496]]}}, "run_times": ["r²SCAN relaxation of a strained layer in the DFT code, 4 runs (20 atoms): 70 to 101 s each on 16 vCPUs (Intel Xeon).", "r²SCAN bands and permittivity of a strained layer in the DFT code, 2 runs (20 atoms): 94 to 182 s each on 16 vCPUs (AMD EPYC, Intel Xeon).", "r²SCAN, HSE06, dielectric-dependent hybrid and spin–orbit levels of a strained layer in the DFT code, 2 runs (20 atoms): 244 to 254 s each on 16 vCPUs (AMD EPYC).", "r²SCAN relaxation of the superlattice (120 atoms): 364 s on 16 vCPUs (Intel Xeon)."]}